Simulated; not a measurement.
{"formula": "CsS2O4", "space_group": "P2_1/c", "property": "spin–orbit splittings at the band edges", "method": {"name": "r²SCAN with spin–orbit coupling", "program": "dft", "known_error": "In our tests on 11 semiconductors with no atom heavier than tellurium, r²SCAN's split-off energies were typically 5% under the measured ones (in Carrier and Wei, arXiv:cond-mat/0403409), while its gaps are usually too narrow, and its spin splittings have had only one test against measurement (Sakano et al., arXiv:1205.3005)."}, "notes": ["The bands, and so the gap, were made self-consistent with spin–orbit coupling, with no atom moved.", "The crystal has an inversion, which with time reversal keeps every level twofold, so no band's spins are split.", "Coordinates of k are in the reciprocal axes of the conventional cell.", "The remaining notes are on the crystal's structure and ground state.", "The gap in r²SCAN is typically 20 to 30% too narrow, by our tests."], "values": {"r²SCAN_gap_without_the_coupling_eV": 2.7, "r²SCAN_gap_with_the_coupling_eV": 2.7, "valence_top_at": "Γ", "conduction_bottom_at": "near k = (0.5, 0, −0.33)", "valence_spin_splitting_meV": 0, "valence_spin_splitting_coefficient_α_eV_Å": 0, "conduction_spin_splitting_meV": 0, "conduction_spin_splitting_coefficient_α_eV_Å": 0}, "structure": {"cell": {"a": 9.663, "b": 15.575, "c": 7.679, "beta": 98.3}, "sites": [["Cs", "4e", 0.0879, 0.1008, 0.2183], ["Cs", "4e", 0.4096, 0.6009, 0.1625], ["S", "4e", 0.0407, 0.6328, 0.8358], ["S", "4e", 0.2086, 0.7033, 0.7497], ["S", "4e", 0.3214, 0.1751, 0.7254], ["S", "4e", 0.3157, 0.6058, 0.6275], ["O", "4e", 0.0254, 0.0848, 0.8154], ["O", "4e", 0.0456, 0.2024, 0.6108], ["O", "4e", 0.1042, 0.5796, 0.9811], ["O", "4e", 0.2245, 0.576, 0.4725], ["O", "4e", 0.3396, 0.1139, 0.5886], ["O", "4e", 0.3488, 0.2362, 0.1859], ["O", "4e", 0.3528, 0.5392, 0.7591], ["O", "4e", 0.4351, 0.6556, 0.5849]], "relaxed_in": "r²SCAN", "starting_structure": "a calculated one from the Materials Project"}, "ground_state": {"method": "r²SCAN", "program": "dft", "energy_above_hull_meV_per_atom": 35, "magnetic_order": "none"}, "notes_on_the_results": {"notes": ["Without the coupling, neither edge is a threefold level that lies clear of the other bands, so no split-off energy is given."]}, "run_times": {"this_property": ["r²SCAN+SOC single point with band energies (56 atoms, 12 k-points, with a search for the band edges over many further k-points): 64 s on 16 vCPUs (AMD EPYC)."]}}